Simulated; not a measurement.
{"formula": "Mg3Sn2O7", "space_group": "Cmc2_1", "property": "dielectric response", "method": {"name": "r²SCAN perturbation theory, at 0 K", "program": "dft", "known_error": "In our tests against measurements, in r²SCAN, electronic permittivities of main-group and closed-shell compounds were typically 4% too high (65 crystals)."}, "notes": ["The indices and the reflectance, at normal incidence, hold well below the gap and above the vibrations, and the polarisability is by Clausius and Mossotti's relation. A single permittivity is a mean over directions, and the single index and the reflectance follow from the mean electronic permittivity. The principal indices are listed lowest first, and the birefringence is their spread.", "Tensors have x along a and y in the plane of a and b, and a Born tensor is that of the atom at its site's listed position, with a row for each direction of the field. An element's sites are numbered in the structure's order.", "The listed frequencies are harmonic, at Γ and transverse, with each degenerate set given once, and a negative one is imaginary. Stability away from Γ wasn't calculated.", "The values leave out spin–orbit coupling.", "The remaining notes are on the crystal's structure and ground state.", "The gap in r²SCAN is typically 20 to 30% too narrow, by our tests."], "caution": "Some of these results are doubtful; see the notes after them.", "structure": {"cell": {"a": 18.393, "b": 5.312, "c": 5.421}, "sites": [["Mg", "4a", 0, 0.2394, 0], ["Mg", "8b", 0.2002, 0.2651, 0.0958], ["Sn", "8b", 0.1054, 0.2523, 0.5374], ["O", "4a", 0, 0.1225, 0.625], ["O", "8b", 0.077, 0.411, 0.2026], ["O", "8b", 0.1371, 0.0691, 0.8491], ["O", "8b", 0.2075, 0.3806, 0.4626]], "relaxed_in": "r²SCAN", "starting_structure": "a calculated one from the Alexandria database"}, "values": {"static_permittivity": null, "electronic_permittivity": 3.6, "ionic_permittivity": null, "refractive_index": 1.9, "principal_refractive_indices": [1.888, 1.902, 1.906], "birefringence": 0.018, "reflectance_below_the_gap": 0.096, "electronic_polarisability_Å3_per_formula_unit": 14.7, "static_permittivity_tensor": null, "electronic_permittivity_tensor": [[3.56, 0, 0], [0, 3.63, 0], [0, 0, 3.62]], "born_charges_e": [{"site": "Mg1", "mean": 2.11, "tensor": [[2.05, 0, 0], [0, 2.12, 0.06], [0, 0.21, 2.15]]}, {"site": "Mg2", "mean": 2.12, "tensor": [[2.28, -0.12, -0.11], [0.02, 2.04, -0.03], [0.01, 0.11, 2.05]]}, {"site": "Sn", "mean": 4.02, "tensor": [[3.7, 0.26, -0.17], [-0.33, 4.2, -0.3], [0.05, 0.38, 4.15]]}, {"site": "O1", "mean": -2.06, "tensor": [[-2.63, 0, 0], [0, -1.84, 0.04], [0, -0.1, -1.72]]}, {"site": "O2", "mean": -2.07, "tensor": [[-1.68, -0.07, -0.07], [-0.05, -2.23, 0.43], [-0.09, 0.45, -2.3]]}, {"site": "O3", "mean": -2.12, "tensor": [[-1.71, -0.04, -0.06], [-0.06, -2.31, 0.43], [-0.12, 0.45, -2.34]]}, {"site": "O4", "mean": -1.97, "tensor": [[-2.31, -0.09, 0.03], [-0.12, -1.83, 0], [0.02, -0.09, -1.77]]}], "infrared_active_frequencies_cm-1": [-88, 88, 135, 162, 164, 184, 184, 193, 199, 212, 217, 231, 234, 250, 274, 280, 282, 283, 309, 321, 322, 338, 346, 350, 359, 385, 388, 405, 412, 420, 435, 451, 459, 460, 465, 469, 476, 487, 511, 515, 523, 534, 561, 575, 577, 590, 619, 620, 646, 656, 688, 707], "permittivity_that_each_adds": null, "other_optical_frequencies_cm-1": [93, 127, 163, 165, 205, 259, 316, 336, 367, 434, 453, 497, 516, 537, 568, 639, 709], "highest_polar_longitudinal_frequency_cm-1": 742}, "ground_state": {"method": "r²SCAN", "program": "dft", "energy_above_hull_meV_per_atom": 70, "magnetic_order": "none"}, "notes_on_the_results": {"notes": ["The static permittivity is too unsure to count as a result. A vibration at Γ is imaginary, at 88i cm⁻¹, so in r²SCAN the crystal would distort, unless zero-point motion or heat holds it. The ions' response holds only at a minimum. Moving the atoms along the vibration at 88i cm⁻¹ would lower the space group to Cc. From the electrons and the real vibrations alone, the static permittivity would be 10.4 along a, 13.5 along b and 17.6 along c, with a mean of 13.8. That leaves out a polar vibration that came out imaginary or at zero, so a real crystal's value may be far higher for a field along that vibration's dipole.", "The lowest optical vibration's kinetic energy is 67% O, 19% Mg and 14% Sn, and the highest one's 99% O.", "By site, the lowest vibration's kinetic energy is 39% O3, 25% O2, 14% Sn and 10% Mg2."]}, "run_times": {"this_property": ["r²SCAN DFPT Γ-point phonons, permittivity and Born charges with their ground state (24 atoms, 36 k-points, further k-points of its own for the field's response): 57 s on 16 vCPUs (AMD EPYC)."]}}